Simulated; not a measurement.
{"formula": "C6H3Br3N2", "space_group": "Pca2_1", "property": "orbital make-up of the electronic states", "method": {"name": "r²SCAN+rVV10, with Löwdin's projections of the states", "program": "our DFT code", "known_error": "In our tests on 61 crystals, our DFT code and VASP agreed within 0.05 eV on a centre and 1 point on a share nine times in ten, but another choice of orbitals often changes a share by 10 to 60% of itself, and typically moves a centre by 0.1 eV, or by 0.3 for an early metal's d and 0.7 for a metal's p."}, "notes": ["Our DFT code projects the states on free atoms' orbitals, made orthogonal by Löwdin's method, and our own script averages over energy, so counts and shares are approximate.", "A shell's centre is the mean energy of the middle 80% of its filled states, over all its element's atoms, and its marks are the means around their 10% and 90% points. Its count includes its share of the bonds, so a formally empty shell has one too.", "Energies are from the valence-band top, and states are counted down to −12 eV. A shell may have gaps between its marks, so its centre is a mean and needn't be a level. Weight in a distant band can pull a mark far out, and the centre too.", "The shares of the highest filled and the lowest empty state are means over any states that are degenerate with them. Those within 0.3 eV can differ, since a flatter band nearby can outweigh that state.", "The rest of the states lies in shells that aren't named, such as most elements' outer s, or in no orbital, as between the atoms.", "These states are calculated without spin–orbit coupling, which would split Br 4p.", "The remaining notes are on the crystal's structure and ground state.", "In a crystal of molecules, the gap in r²SCAN+rVV10 was typically 35 to 45% narrower than by G₀W₀ in our tests."], "caution": "Some of these results are doubtful; see the notes after them.", "values": {"filled_shells": {"C 2p": {"electrons_per_atom": 2.6, "centre_eV": -5.01, "lower_mark_eV": -9.4, "upper_mark_eV": -1.1}, "H 1s": {"electrons_per_atom": 0.6, "centre_eV": -6.94, "lower_mark_eV": -8.9, "upper_mark_eV": -3.4}, "N 2p": {"electrons_per_atom": 3.3, "centre_eV": -5.03, "lower_mark_eV": -10.2, "upper_mark_eV": -1.6}, "Br 4p": {"electrons_per_atom": 4.9, "centre_eV": -2.99, "lower_mark_eV": -6.2, "upper_mark_eV": -1.2}}, "shares_within_0.3_eV_of_the_valence_band_top_percent": {"C 2p": 54, "Br 4p": 41, "N 2p": 4, "the rest": 1}, "shares_within_0.3_eV_of_the_conduction_band_bottom_percent": {"Br 4p": 35, "C 2p": 27, "N 2p": 3, "H 1s": 1, "the rest": 34}, "shares_of_the_highest_filled_state_percent": {"C 2p": 52, "Br 4p": 43, "N 2p": 4, "the rest": 1}, "shares_of_the_lowest_empty_state_percent": {"Br 4p": 38, "C 2p": 24, "N 2p": 2, "the rest": 36}}, "structure": {"cell": {"a": 7.612, "b": 7.039, "c": 15.583}, "sites": [["C", "4a", 0.0938, 0.1229, 0], ["C", "4a", 0.1097, 0.4108, 0.3086], ["C", "4a", 0.1589, 0.2808, 0.0406], ["C", "4a", 0.1739, 0.3269, 0.6805], ["C", "4a", 0.207, 0.3737, 0.2502], ["C", "4a", 0.2194, 0.0226, 0.1126], ["H", "4a", 0.024, 0.445, 0.3606], ["H", "4a", 0.0611, 0.2469, 0.7045], ["H", "4a", 0.1228, 0.4555, 0.6505], ["N", "4a", 0.1321, 0.9625, 0.0454], ["N", "4a", 0.2418, 0.2137, 0.1137], ["Br", "4a", 0.0286, 0.8891, 0.3966], ["Br", "4a", 0.1474, 0.5393, 0.0171], ["Br", "4a", 0.1908, 0.8684, 0.6993]], "relaxed_in": "r²SCAN+rVV10", "starting_structure": "a measured one from the Crystallography Open Database"}, "ground_state": {"method": "r²SCAN+rVV10", "program": "our DFT code", "energy_above_hull_meV_per_atom": 469, "magnetic_order": "none"}, "notes_on_the_results": {"notes": ["What a shell has below the lowest energy that is counted, as in the 2s bands of N, O and F, is left out, so its count can be short. That limit may run through a band here, so the marks and centres of N 2p may depend on it."]}, "run_times": {"this_property": ["Our DFT code, r²SCAN+rVV10 single point with density of states (56 atoms, 48 k-points, 256-point k-mesh for the density of states): 7.8 min on 16 vCPUs (Intel Xeon)."]}}